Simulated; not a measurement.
{"formula": "MoO2IBr", "space_group": "Cc", "property": "relaxed structure and formation energy", "method": {"name": "r²SCAN+rVV10", "program": "dft", "known_error": "On layered crystals in our tests, it missed measured formation enthalpies by 0.08 eV per atom and volumes by 1.9% on average. Its competing phases and elements may have used any of our builds. Put on one zero, their energies agreed within 0.13 meV per atom in nine of ten, but about one magnetic run in fifty ended in another state."}, "notes": ["The values with spin–orbit coupling rest on a further run, with no atom moved. All the others leave it out.", "The hull is built from a list of measured and predicted phases of these elements, in the same method. Most of those were relaxed by a learned potential and then loosely by DFT, which in a few left the potential's cell as it was.", "In our tests the cohesive energies of 22 transition metals missed by 0.4 eV per atom on average, and a compound carries its elements' errors in proportion.", "A label such as O1 counts that element's sites, in the structure's order.", "The formation energy is relative to bcc Mo, O₂ molecules, solid I₂ and solid Br₂.", "Our list of phases has no other structure of this formula, so none was compared.", "With spin–orbit coupling a gap in r²SCAN+rVV10 is usually too narrow, so it needn't be nearer the real one than the gap without."], "caution": "Some of these results are doubtful; see the notes after them.", "values": {"formation_energy_eV_per_atom": -1.334, "energy_above_hull_meV_per_atom": 23, "cohesive_energy_eV_per_atom": 4.26, "band_gap_eV": 0.56, "gap_is_direct": false, "least_direct_gap_eV": 0.63, "density_g_per_cm3": 4.73, "volume_Å3_per_atom": 23.48, "magnetic_order": "none", "formation_energy_with_spin_orbit_eV_per_atom": -1.333, "band_gap_with_spin_orbit_eV": 0.46, "least_direct_gap_with_spin_orbit_eV": 0.55, "dimensions_of_bonding": 2, "is_polar": true, "nearest_neighbours_Å": {"Mo–O": 1.71, "Mo–Br": 2.48, "Mo–I": 2.7}, "neighbours": {"Mo": "4 O (3 at 1.71 to 1.88 and 1 at 2.30 Å), 1 Br at 2.48 Å and 1 I at 2.70 Å [MoO₄BrI octahedron, uneven bonds, angles 79 to 101°]", "O1": "2 Mo at 1.71 and 2.30 Å (179° apart)", "O2": "2 Mo at 1.87 and 1.88 Å (179° apart)", "I": "1 Mo at 2.70 Å", "Br": "1 Mo at 2.48 Å"}, "shortest_distances_of_other_pairs_Å": {"Mo–Mo": 3.75}, "lowest_mixture_of_other_formulas": [{"formula": "MoO2Br2", "space_group": "Cc", "share_of_atoms": 0.5, "formation_energy_eV_per_atom": -1.421, "structure_is_from": "the Materials Project"}, {"formula": "MoO2", "space_group": "P2_1/c", "share_of_atoms": 0.3, "formation_energy_eV_per_atom": -2.156, "structure_is_from": "the Materials Project"}, {"formula": "I2", "share_of_atoms": 0.2}], "energy_above_that_mixture_meV_per_atom": 23}, "structure": {"cell": {"a": 16.358, "b": 4.004, "c": 7.36, "beta": 102.98}, "sites": [["Mo", "4a", 0, 0.0895, 0], ["O", "4a", 0.0011, 0.4846, 0.5005], ["O", "4a", 0.0008, 0.0001, 0.2503], ["I", "4a", 0.1681, -0.0049, 0.5838], ["Br", "4a", 0.3461, 0.4982, 0.923]], "relaxed_in": "r²SCAN+rVV10", "before_relaxation": {"source": "a calculated one from the Open Quantum Materials Database", "space_group": "Cc", "cell": {"a": 15.808, "b": 3.943, "c": 7.633, "beta": 103.83}, "sites": [["Mo", "4a", 0, 0.066, 0], ["O", "4a", 0.0004, 0.4901, 0.486], ["O", "4a", 0.0007, 0.0063, 0.2339], ["I", "4a", 0.1725, 0.0124, 0.5527], ["Br", "4a", 0.34, 0.4825, 0.8888]]}}, "notes_on_the_results": {"notes": ["DFT reaches this structure both by itself and after a learned potential has taken the relaxation's first steps. No distortion of lower symmetry was looked for, except any that an order of spins or orbitals brings, so the crystal may be unstable against one.", "With a gap as narrow as this crystal's, r²SCAN+rVV10 can put the wrong valley lowest, as it does in Ge.", "Through its 4 O, 1 I and 1 Br, Mo shares corners with 4 Mo (Mo–O–Mo 179°).", "The strongest bonds, judged by their lengths, form layers, and the shortest contact between those is I–Br at 3.91 Å.", "No moments survive from a start with parallel spins.", "The band gap is indirect, from a point near k = (0, 0.23, 0) to a point near k = (0.09, 0, −0.22). The least direct gap lies at Γ. Here k is in the reciprocal axes of the conventional cell.", "At its size, the gap in r²SCAN+rVV10 is typically 20 to 40% too narrow, by our tests, and can be under half the real one."]}, "run_times": {"relaxation_and_ground_state": ["The learned potential PET-MAD, first guess at the structure, which DFT may not use (10 atoms): 9 s on 4 vCPUs (AMD EPYC).", "r²SCAN+rVV10 single point, 3 runs (10 atoms): from 13 s (60 k-points) to 32 s (36 k-points, spin-polarised) on 4 vCPUs (Intel Xeon), summing to 76 s.", "r²SCAN+rVV10 single point, 2 runs (10 atoms, 192 k-points): 10 to 15 s each on 16 vCPUs (Intel Xeon).", "r²SCAN+rVV10 relaxation, 2 runs (10 atoms): 22 s (80 k-points, 8 steps) and 22 s (200 k-points, 6 steps) on 16 vCPUs (Intel Xeon).", "r²SCAN+rVV10 relaxation, 2 runs (10 atoms, 36 k-points): 26 s (6 steps) and 33 s (7 steps) on 4 vCPUs (Intel Xeon).", "r²SCAN+rVV10 single point with band energies, 2 runs (10 atoms, 120 k-points): 9 s (bands at 41 k-points) and 34 s (bands at 198 k-points) on 16 vCPUs (Intel Xeon).", "r²SCAN+rVV10 single point with band energies (10 atoms, 120 k-points, bands at 11 k-points): 22 s on 4 vCPUs (Intel Xeon).", "r²SCAN+rVV10+SOC single point with band energies, 2 runs (10 atoms, 60 k-points): 13 s (bands at 12 k-points) and 28 s (with a search for the band edges over many further k-points) on 16 vCPUs (Intel Xeon).", "Together these used 52 vCPU-minutes."]}}